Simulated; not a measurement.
{"formula": "Th2NbB6C3", "space_group": "P6/mmm", "property": "orbital make-up of the electronic states", "method": {"name": "r²SCAN, with Löwdin's projections of the states", "program": "our DFT code", "known_error": "In our tests on 61 crystals, our DFT code and VASP agreed within 0.05 eV on a centre and 1 point on a share nine times in ten, but another choice of orbitals often changes a share by 10 to 60% of itself, and typically moves a centre by 0.1 eV, or by 0.3 for an early metal's d and 0.7 for a metal's p."}, "notes": ["Our DFT code projects the states on free atoms' orbitals, made orthogonal by Löwdin's method, and our own script averages over energy, so counts and shares are approximate.", "A shell's centre is the mean energy of the middle 80% of its filled states, over all its element's atoms, and its marks are the means around their 10% and 90% points. Its count includes its share of the bonds, so a formally empty shell has one too.", "Energies are from the Fermi level, and states are counted down to −12 eV, or −17 for Th 6d, Nb 4d, B 2p and C 2p. A shell may have gaps between its marks, so its centre is a mean and needn't be a level. Weight in a distant band can pull a mark far out, and the centre too.", "Densities of states are of both spins, and are converged to about 5%, except beside narrow peaks and in dips. Those at the Fermi level are averaged over about 0.1 eV, so beside a steep edge they take in its tail.", "The rest of the states lies in shells that aren't named, such as most elements' outer s, or in no orbital, as between the atoms. Most metals' empty p shells aren't projected on, so their neighbours' counts and shares take in part of that weight.", "The d shell of Th is wide enough to take in part of the neighbours' states, so its weight in the filled states and at the Fermi level can be too high.", "The f shell of Th is empty in the free atom, so its count is mixed in from other states, and its weight in the filled states and at the Fermi level depends much on the projection.", "These states are calculated without spin–orbit coupling, which would split Th 5f and Th 6d."], "structure": {"cell": {"a": 6.602, "c": 3.507}, "sites": [["Th", "2c", "1/3", "2/3", 0], ["Nb", "1a", 0, 0, 0], ["B", "6k", 0.2691, 0, 0.5], ["C", "3g", 0.5, 0, 0.5]], "relaxed_in": "r²SCAN", "starting_structure": "a calculated one, made by putting other elements into a structure from the Materials Project or the Crystallography Open Database and relaxing it with the learned potential PET-OMat"}, "values": {"filled_shells": {"Th 6d": {"electrons_per_atom": 2.1, "centre_eV": null, "lower_mark_eV": null, "upper_mark_eV": -1.4}, "Th 5f": {"electrons_per_atom": 0.7, "centre_eV": -2.24, "lower_mark_eV": -6.6, "upper_mark_eV": -0.3}, "Nb 4d": {"electrons_per_atom": 3.9, "centre_eV": -3.03, "lower_mark_eV": -8.0, "upper_mark_eV": -0.5}, "B 2p": {"electrons_per_atom": 2.4, "centre_eV": -5.15, "lower_mark_eV": -10.2, "upper_mark_eV": -1.8}, "C 2p": {"electrons_per_atom": 3.2, "centre_eV": -4.69, "lower_mark_eV": -9.5, "upper_mark_eV": -1.4}}, "states_at_the_fermi_level_per_eV_per_atom": 0.23, "mean_states_per_eV_per_atom_in_ranges_from_the_fermi_level": {"−1.5 to 0 eV": 0.25, "−0.3 to 0 eV": 0.19, "0 to 0.3 eV": 0.21, "0 to 1.5 eV": 0.27}, "shares_at_the_fermi_level_percent": {"B 2p": 27, "Nb 4d": 23, "C 2p": 20, "Th 5f": 19, "Th 6d": 6, "the rest": 5}, "states_at_the_fermi_level_per_eV_per_atom_of_its_element": {"Th 6d": 0.08, "Th 5f": 0.26, "Nb 4d": 0.63, "B 2p": 0.12, "C 2p": 0.18}}, "ground_state": {"method": "r²SCAN", "program": "our DFT code", "energy_above_hull_meV_per_atom": 0, "magnetic_order": "none"}, "notes_on_the_results": {"notes": ["Part of Th 6d lies far down, among the s bands, which pull its lower mark down to −12.5 eV, and can pull its centre too, which comes out at −4.77 eV, so neither is given as a value.", "Within 1.5 eV of the Fermi level the density of states, per eV and atom and averaged over about 0.1 eV, is highest (0.34) at +0.60 eV. Within 1.5 eV of the Fermi level it is lowest (0.17) at −0.30 eV."]}, "run_times": {"this_property": ["Our DFT code, r²SCAN single point with density of states (12 atoms, 360 k-points, 2,736-point k-mesh for the density of states): 14 s on 16 vCPUs (Intel Xeon)."]}}